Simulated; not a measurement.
{"subject": "A step of wet etching: the Si–Si bond of SiH(OH)–Si on an edge of a ten-atom cage cut from silicon and capped with H, as on a (100) face, attacked in water by HF, with 3 further water molecules", "context": "The cluster is a free molecule that stands for one site of silicon, with no lattice to hold it. The etchant is met in dilute HF. Clusters and etchants are crossed systematically, so this needn't be a workable etch, and one step's rate isn't a film's etch rate.", "cluster_smiles": "O[SiH:1]1[SiH]2[SiH2][SiH]3[SiH2][SiH]([SiH2]2)[SiH2][SiH:2]1[SiH2]3", "etchant_smiles": "[FH:3]", "numbered_atoms": "1 is the centre, 2 leaves it, and 3 or an atom like it attacks. Protons on N, O, S and halogens are free to move, so the names are of the starting forms.", "total_charge": 0, "method": {"search": "A learned potential (OrbMol-v2), with a correction for the solvent that we fitted to DFT, searched at random for the complexes, intermediates and saddles, with protons passing directly or by way of the other molecules. It kept only paths on which the named etchant breaks the named bond, though a water may bind the centre too, and which leave the cluster's other bonds whole. So an attack by another of the molecules, on another bond or on a capping group may be faster. Most of that search ran on a quicker network that we taught to copy the potential, which then refined the lowest. All structures are closed shells, so no path by way of radicals, or of the solid's own electrons and holes, was searched.", "structures_and_vibrations": "B3LYP-D4 in PySCF, in a C-PCM continuum of water with SMD's radii (but at least 2 Å for metals), then converged the lowest candidates, followed each saddle downhill to both its ends by relaxations in short steps, and gave the vibrations, by differences of its forces. Its basis is def2-SVP on H to F, and def2-TZVP on heavier atoms without the main groups' f functions, with diffuse functions on N, chalcogens and halogens. Every structure, vibration and energy here is from DFT or beyond. ", "energies": "Final energies are single points by PySCF, in the def2-TZVPD basis with density fitting, in SMD's continuum of water at 25 °C, with SMD18's radii for Br and I and at least 2 Å for each metal. Elements past Kr have def2's scalar-relativistic core potentials, and there is no other relativity, no spin–orbit coupling and no counterpoise correction. The second continuum is C-PCM, with 1.2 times the van der Waals radii (1.32 Å for H, and at least 2.4 Å for metals) and no surface tensions. The values in a vacuum are on the same structures. There most ions with two or more negative charges don't bind their last electrons, which only the basis holds in. CCSD(T) is a composite estimate of its basis limit in a vacuum, with ωB97M-V's solvation energy added: Hartree–Fock in quadruple zeta, MP2's correlation extrapolated from triple and quadruple zeta (both by PySCF), and Psi4's DLPNO-CCSD(T) less its local MP2 in triple zeta, with its normal cut-offs, but for a tight one on pairs and looser ones on triples. The bases are jun-cc-pV(n+d)Z for H, B to F and Al to Cl, cc-pwCVnZ for the d block, and aug-cc-pwCVnZ less its highest diffuse shell for the heavier p block, with core potentials from Cu on. The d block's outer cores and the heavier p block's d shells are correlated, and other cores are frozen. On 14 small reactions of ours, the local approximation was 0.014 eV (0.6% of their mean size) from canonical CCSD(T) on average, and at most 0.04 eV (3%), and bound every complex a little too weakly.", "charges_and_bond_orders": "Charges, Wiberg's bond orders (both in intrinsic atomic orbitals) and frontier levels are ωB97M-V's in SMD. Atoms are numbered by their lines in that point's own structure, and angles are in degrees.", "free_energies": "A free energy adds to each method's energy the zero-point and thermal terms of a rigid rotor and harmonic oscillator, with Grimme's free-rotor entropy for soft modes, at 1 mol/L. Each state is the lowest arrangement that was found for it, with no symmetry number or entropy of conformers, so values are for one bond. Changes of conformer and of hydrogen bonds, the moves of protons away from an intermediate's centre or within the reactants' and products' complexes, and a metal's uptake of water are all taken to be fast.", "barriers_and_rates": "The barrier is the largest rise in free energy along the path, from the separate reactants, their complex, or any intermediate that is reached before that rise's top. B3LYP-D4, with estimated thermal terms, judges which minima off the path are so reached. But where such a minimum seemed deep enough to raise the barrier, and its way in lay within about 30 kJ/mol of that top, ωB97M-V at 25 °C settles it for all methods. Every method's barrier is along the path that is lowest by ωB97M-V, which needn't be its own lowest. Rates are Eyring's, with no tunnelling or recrossing. The continuum is that of pure water at 25 °C at every temperature, which is a rough stand-in for a hot or concentrated bath, and its own entropy is counted in the energy. Bringing molecules together costs a gas's entropy here, so a barrier from the separate reactants probably grows too fast with temperature, by roughly 15 kJ/mol in 100 K, and these rates give no reliable activation energy."}, "known_errors": "These calculations missed their check against measurements, in every method. On 31 measured rates of molecules in water, ωB97M-V's barriers are 13 kJ/mol (17%) off on average, which is over a hundredfold in rate. It orders 49 of 53 clearly different pairs of molecules' rates rightly, but its differences are about as far off as the measured ones are large. Against 19 etch rates of Si, Ge and their compounds, each taken as one site's barrier, it's 27 kJ/mol (30%) off, and orders only 16 of 21 clear pairs rightly, so it doesn't predict selectivities. Its 22 activation energies are 30 kJ/mol (51%) too low on average. No molecule tested an oxidation, fluoride's attack on Si, or any bond of Si or Ge but Si–O, and nothing tested HfO₂, ZrO₂, a low-k film or any III–V compound but AlN. For Si–Si and Si–H bonds, ωB97M-V's barriers are 4 kJ/mol (5%) off on average against five etch rates of silicon, in baths with no oxidant. In our own tests, three new searches in place of the one, with an earlier and less thorough way of following them up, moved 102 barriers by 4 kJ/mol (6%) on average, 13 of them by over 10, and by at most 26. Converging and vibrating the structures again in a triple-zeta basis on every atom moved 21 smaller cases' barriers by 1.2 kJ/mol (1.4%) on average, and by at most 4. The forces leave out the grid's response. Adding it, on a finer grid, moved 34 structures' free energies by 0.3 kJ/mol on average (0.4% of a typical barrier), and by at most 3.", "separate_reactants": {"about": "The zero of every level is the cluster alone at 1 mol/L, and the etchant together with its waters at 1 mol/L, each in the continuum.", "cluster": {"centre": "Si2", "centre's_charge": 0.74, "centre's_neighbours": [{"atoms": "Si2–Si10", "group": "SiH(Si)(Si), which leaves", "length_ang": 2.351, "bond_order": 0.94, "charge": -0.02}, {"atoms": "Si2–O1", "group": "OH", "length_ang": 1.675, "bond_order": 0.75, "charge": -0.9, "hydrogen_bonds_accepted": 0, "angle_from_the_leaving_atom": 111}, {"atoms": "Si2–Si3", "group": "SiH(Si)(Si)", "length_ang": 2.344, "bond_order": 0.97, "charge": 0.01, "angle_from_the_leaving_atom": 110}, {"atoms": "Si2–H13", "group": "H", "length_ang": 1.492, "bond_order": 0.9, "charge": -0.15, "angle_from_the_leaving_atom": 109}], "highest_filled_eV": -9.195, "lowest_empty_eV": 0.374}, "etchant_with_its_waters": {"molecules": "HF + 3 H₂O", "highest_filled_eV": -11.694}}, "mechanism": "associative: the centre takes a new group, and the bond breaks afterwards", "lowest_path_found": [{"point": "the reactants' complex", "molecules": "Si₁₀H₁₆O + HF + 3 H₂O", "free_energy_at_25_C_kJ_per_mol": {"ωB97M-V": 17.2, "PBE0-D3(BJ)": 10.2, "r²SCAN-D4": 12.2, "LC-ωPBE-D3(BJ)": 15.1, "ωB97M-V in C-PCM": 21.3}, "energy_without_thermal_terms_by_ωB97M-V_kJ_per_mol": -38.0, "centre": "Si2", "centre's_charge": 0.73, "centre's_neighbours": [{"atoms": "Si2–Si10", "group": "SiH(Si)(Si), which leaves", "length_ang": 2.352, "bond_order": 0.95, "charge": -0.01}, {"atoms": "Si2–O1", "group": "OH", "length_ang": 1.668, "bond_order": 0.75, "charge": -0.89, "hydrogen_bonds_accepted": 1, "angle_from_the_leaving_atom": 113}, {"atoms": "Si2–Si3", "group": "SiH(Si)(Si)", "length_ang": 2.353, "bond_order": 0.94, "charge": -0.03, "angle_from_the_leaving_atom": 109}, {"atoms": "Si2–H17", "group": "H", "length_ang": 1.488, "bond_order": 0.93, "charge": -0.13, "angle_from_the_leaving_atom": 109}], "imaginary_modes_counted_as_real_per_cm": ["11i"]}, {"point": "saddle 1", "what": "Between the two ends of its descents, Si2–F12 forms, H32 moves from O14 to O15 and H36 moves from F12 to O14.", "unstable_mode_per_cm": "356i", "that_mode_mostly_changes": ["O15–H32", "O14–H32"], "free_energy_at_25_C_kJ_per_mol": {"ωB97M-V": 53.1, "PBE0-D3(BJ)": 51.5, "r²SCAN-D4": 45.6, "LC-ωPBE-D3(BJ)": 57.7, "ωB97M-V in C-PCM": 66.4}, "energy_without_thermal_terms_by_ωB97M-V_kJ_per_mol": -6.0, "note": "By ωB97M-V, with the thermal terms, it lies under a neighbouring minimum, and so is no barrier from that side.", "centre": "Si2", "centre's_charge": 0.92, "centre's_neighbours": [{"atoms": "Si2–Si10", "group": "SiH(Si)(Si), which leaves", "length_ang": 2.366, "bond_order": 0.9, "charge": -0.03}, {"atoms": "Si2–O1", "group": "OH", "length_ang": 1.707, "bond_order": 0.68, "charge": -0.86, "hydrogen_bonds_accepted": 1, "angle_from_the_leaving_atom": 124}, {"atoms": "Si2–Si3", "group": "SiH(Si)(Si)", "length_ang": 2.447, "bond_order": 0.8, "charge": -0.09, "angle_from_the_leaving_atom": 99}, {"atoms": "Si2–F12", "group": "F", "length_ang": 1.91, "bond_order": 0.31, "charge": -0.64, "hydrogen_bonds_accepted": 1, "angle_from_the_leaving_atom": 87}, {"atoms": "Si2–H17", "group": "H", "length_ang": 1.492, "bond_order": 0.87, "charge": -0.18, "angle_from_the_leaving_atom": 116}], "other_changing_bonds": [{"atoms": "F12–H36", "length_ang": 1.503, "bond_order": 0.16}, {"atoms": "O14–H32", "length_ang": 1.165, "bond_order": 0.46}, {"atoms": "O15–H32", "length_ang": 1.256, "bond_order": 0.38}]}, {"point": "intermediate 1", "what": "an adduct", "molecules": "Si₁₀H₁₆OF⁻ + H₃O⁺ + 2 H₂O", "free_energy_at_25_C_kJ_per_mol": {"ωB97M-V": 53.7, "PBE0-D3(BJ)": 53.2, "r²SCAN-D4": 47.4, "LC-ωPBE-D3(BJ)": 60.5, "ωB97M-V in C-PCM": 67.1}, "energy_without_thermal_terms_by_ωB97M-V_kJ_per_mol": -10.0, "centre": "Si2", "centre's_charge": 0.94, "centre's_neighbours": [{"atoms": "Si2–Si10", "group": "SiH(Si)(Si), which leaves", "length_ang": 2.368, "bond_order": 0.9, "charge": -0.04}, {"atoms": "Si2–O1", "group": "OH", "length_ang": 1.714, "bond_order": 0.67, "charge": -0.86, "hydrogen_bonds_accepted": 1, "angle_from_the_leaving_atom": 124}, {"atoms": "Si2–Si3", "group": "SiH(Si)(Si)", "length_ang": 2.466, "bond_order": 0.77, "charge": -0.1, "angle_from_the_leaving_atom": 98}, {"atoms": "Si2–F12", "group": "F", "length_ang": 1.847, "bond_order": 0.35, "charge": -0.65, "hydrogen_bonds_accepted": 1, "angle_from_the_leaving_atom": 88}, {"atoms": "Si2–H17", "group": "H", "length_ang": 1.494, "bond_order": 0.86, "charge": -0.19, "angle_from_the_leaving_atom": 116}]}, {"point": "saddle 2", "what": "Between the two ends of its descents, Si2–Si10 breaks.", "unstable_mode_per_cm": "45i", "that_mode_mostly_changes": ["Si2–Si10"], "free_energy_at_25_C_kJ_per_mol": {"ωB97M-V": 66.6, "PBE0-D3(BJ)": 72.2, "r²SCAN-D4": 69.0, "LC-ωPBE-D3(BJ)": 89.8, "ωB97M-V in C-PCM": 80.0}, "energy_without_thermal_terms_by_ωB97M-V_kJ_per_mol": 8.8, "centre": "Si2", "centre's_charge": 1.28, "centre's_neighbours": [{"atoms": "Si2–Si10", "group": "SiH(Si)(Si), which leaves", "length_ang": 3.613, "bond_order": 0.1, "charge": -0.42}, {"atoms": "Si2–O1", "group": "OH", "length_ang": 1.672, "bond_order": 0.69, "charge": -0.86, "hydrogen_bonds_accepted": 1, "angle_from_the_leaving_atom": 66}, {"atoms": "Si2–Si3", "group": "SiH(Si)(Si)", "length_ang": 2.346, "bond_order": 0.93, "charge": -0.06, "angle_from_the_leaving_atom": 84}, {"atoms": "Si2–F12", "group": "F", "length_ang": 1.638, "bond_order": 0.6, "charge": -0.59, "hydrogen_bonds_accepted": 0, "angle_from_the_leaving_atom": 165}, {"atoms": "Si2–H17", "group": "H", "length_ang": 1.48, "bond_order": 0.88, "charge": -0.18, "angle_from_the_leaving_atom": 80}]}, {"point": "intermediate 2", "what": "an intermediate with the bond broken and a new group on the centre", "molecules": "Si₁₀H₁₆OF⁻ + H₃O⁺ + 2 H₂O", "free_energy_at_25_C_kJ_per_mol": {"ωB97M-V": 57.5, "PBE0-D3(BJ)": 60.3, "r²SCAN-D4": 54.4, "LC-ωPBE-D3(BJ)": 80.4, "ωB97M-V in C-PCM": 70.1}, "energy_without_thermal_terms_by_ωB97M-V_kJ_per_mol": 1.8, "centre": "Si2", "centre's_charge": 1.3, "centre's_neighbours": [{"atoms": "Si2–Si10", "group": "SiH(Si)(Si), which leaves", "length_ang": 4.247, "bond_order": 0, "charge": -0.38}, {"atoms": "Si2–O1", "group": "OH", "length_ang": 1.646, "bond_order": 0.77, "charge": -0.88, "hydrogen_bonds_accepted": 1, "angle_from_the_leaving_atom": 40}, {"atoms": "Si2–Si3", "group": "SiH(Si)(Si)", "length_ang": 2.342, "bond_order": 0.94, "charge": -0.06, "angle_from_the_leaving_atom": 76}, {"atoms": "Si2–F12", "group": "F", "length_ang": 1.636, "bond_order": 0.6, "charge": -0.59, "hydrogen_bonds_accepted": 0, "angle_from_the_leaving_atom": 111}, {"atoms": "Si2–H17", "group": "H", "length_ang": 1.481, "bond_order": 0.89, "charge": -0.17, "angle_from_the_leaving_atom": 137}]}, {"point": "saddle 3", "what": "Between the two ends of its descents, H16 moves from O1 to Si10 and H36 moves from O14 to O1.", "unstable_mode_per_cm": "934i", "that_mode_mostly_changes": ["O1–H16", "Si10–H16"], "free_energy_at_25_C_kJ_per_mol": {"ωB97M-V": 60.4, "PBE0-D3(BJ)": 58.7, "r²SCAN-D4": 45.1, "LC-ωPBE-D3(BJ)": 77.4, "ωB97M-V in C-PCM": 69.5}, "energy_without_thermal_terms_by_ωB97M-V_kJ_per_mol": 21.2, "centre": "Si2", "centre's_charge": 1.3, "centre's_neighbours": [{"atoms": "Si2–Si10", "group": "SiH(Si)(Si), which leaves", "length_ang": 4.204, "bond_order": 0, "charge": -0.21}, {"atoms": "Si2–O1", "group": "OH", "length_ang": 1.622, "bond_order": 0.84, "charge": -0.94, "hydrogen_bonds_accepted": 1, "angle_from_the_leaving_atom": 38}, {"atoms": "Si2–Si3", "group": "SiH(Si)(Si)", "length_ang": 2.347, "bond_order": 0.92, "charge": -0.07, "angle_from_the_leaving_atom": 79}, {"atoms": "Si2–F12", "group": "F", "length_ang": 1.643, "bond_order": 0.59, "charge": -0.6, "hydrogen_bonds_accepted": 0, "angle_from_the_leaving_atom": 112}, {"atoms": "Si2–H17", "group": "H", "length_ang": 1.486, "bond_order": 0.88, "charge": -0.19, "angle_from_the_leaving_atom": 138}], "other_changing_bonds": [{"atoms": "O1–H16", "length_ang": 1.243, "bond_order": 0.38}, {"atoms": "O1–H36", "length_ang": 1.458, "bond_order": 0.22}, {"atoms": "Si10–H16", "length_ang": 1.848, "bond_order": 0.53}, {"atoms": "O14–H36", "length_ang": 1.048, "bond_order": 0.61}], "other_imaginary_modes_counted_as_real_per_cm": ["12i"]}, {"point": "the products' complex", "molecules": "Si₁₀H₁₇OF + 3 H₂O", "free_energy_at_25_C_kJ_per_mol": {"ωB97M-V": -72.7, "PBE0-D3(BJ)": -49.3, "r²SCAN-D4": -62.4, "LC-ωPBE-D3(BJ)": -55.8, "ωB97M-V in C-PCM": -68.3}, "energy_without_thermal_terms_by_ωB97M-V_kJ_per_mol": -123.7, "centre": "Si2", "centre's_charge": 1.3, "centre's_neighbours": [{"atoms": "Si2–Si10", "group": "SiH₂(Si)(Si), which leaves", "length_ang": 4.049, "bond_order": 0, "charge": 0.21}, {"atoms": "Si2–O1", "group": "OH", "length_ang": 1.633, "bond_order": 0.81, "charge": -0.9, "hydrogen_bonds_accepted": 1}, {"atoms": "Si2–Si3", "group": "SiH(Si)(Si)", "length_ang": 2.356, "bond_order": 0.92, "charge": -0.07}, {"atoms": "Si2–F12", "group": "F", "length_ang": 1.639, "bond_order": 0.6, "charge": -0.59, "hydrogen_bonds_accepted": 0}, {"atoms": "Si2–H17", "group": "H", "length_ang": 1.478, "bond_order": 0.88, "charge": -0.18}]}], "barrier": {"at_25_C_kJ_per_mol": {"ωB97M-V": 66.6, "PBE0-D3(BJ)": 72.2, "r²SCAN-D4": 69.0, "LC-ωPBE-D3(BJ)": 89.8, "ωB97M-V in C-PCM": 80.0}, "range_over_the_methods_kJ_per_mol": 23.2, "that_range_as_percent_of_ωB97M-V's_barrier": 35, "by_ωB97M-V_it_runs": "from the separate reactants to saddle 2", "its_parts_by_ωB97M-V_kJ_per_mol": {"energy_in_a_vacuum": 48.2, "the_continuum": -39.4, "zero_point_energy": 6.5, "thermal_enthalpy": 0.9, "minus_T_times_entropy": 50.4}, "the_same_rise_by_the_structures'_B3LYP-D4_kJ_per_mol": 90.3}, "rates": [{"celsius": 25, "barrier_by_ωB97M-V_kJ_per_mol": 66.6, "log10_of_the_rate_per_second_with_1_mol_per_L_of_etchant": {"ωB97M-V": 1.1, "PBE0-D3(BJ)": 0.1, "r²SCAN-D4": 0.7, "LC-ωPBE-D3(BJ)": -2.9, "ωB97M-V in C-PCM": -1.2}, "log10_of_the_dilute_rate_constant_from_the_separate_reactants_by_ωB97M-V_L_per_mol_s": 1.1}, {"celsius": 80, "barrier_by_ωB97M-V_kJ_per_mol": 76.9, "log10_of_the_rate_per_second_with_1_mol_per_L_of_etchant": {"ωB97M-V": 1.5, "PBE0-D3(BJ)": 0.7, "r²SCAN-D4": 1.2, "LC-ωPBE-D3(BJ)": -1.9, "ωB97M-V in C-PCM": -0.5}}], "other_minima": [{"point": "intermediate 3", "what": "an adduct", "molecules": "Si₁₀H₁₇OF + 3 H₂O", "free_energy_at_25_C_kJ_per_mol": {"ωB97M-V": 12.5, "PBE0-D3(BJ)": 26.9, "r²SCAN-D4": 25.8, "LC-ωPBE-D3(BJ)": 18.4, "ωB97M-V in C-PCM": 16.5}, "energy_without_thermal_terms_by_ωB97M-V_kJ_per_mol": -41.8, "centre": "Si2", "centre's_charge": 0.76, "centre's_neighbours": [{"atoms": "Si2–Si10", "group": "SiH(Si)(Si), which leaves", "length_ang": 2.349, "bond_order": 0.96, "charge": 0.01}, {"atoms": "Si2–O1", "group": "OH₂", "length_ang": 2.397, "bond_order": 0.19, "charge": -0.77, "hydrogen_bonds_accepted": 0, "angle_from_the_leaving_atom": 84}, {"atoms": "Si2–Si3", "group": "SiH(Si)(Si)", "length_ang": 2.35, "bond_order": 0.96, "charge": 0.01, "angle_from_the_leaving_atom": 112}, {"atoms": "Si2–F12", "group": "F", "length_ang": 1.697, "bond_order": 0.5, "charge": -0.64, "hydrogen_bonds_accepted": 0, "angle_from_the_leaving_atom": 99}, {"atoms": "Si2–H17", "group": "H", "length_ang": 1.478, "bond_order": 0.92, "charge": -0.13, "angle_from_the_leaving_atom": 121}]}], "net_reaction": {"about": "That bond's reaction with the neutral reagent, between separate molecules in the continuum with no explicit water, each at 1 mol/L but for water, which is pure. Against eight measured equilibria, ωB97M-V's net reactions are 28 kJ/mol (109%) too favourable for the four in which HF replaces a borate's OH, and 6 (47%) off on average for the rest. Against the NBS tables (Wagman et al., J. Phys. Chem. Ref. Data 11, Suppl. 2, 1982), ωB97M-V in SMD hydrates a lone HF 14 kJ/mol (43%) too weakly, and a water 4 kJ/mol (16%) too strongly, which by itself makes the side with HF too high.", "smiles": "F + O[SiH]1[SiH]2[SiH2][SiH]3[SiH2][SiH]([SiH2]2)[SiH2][SiH]1[SiH2]3 >> O[SiH](F)[SiH]1[SiH2][SiH]2[SiH2][SiH2][SiH2][SiH]([SiH2]2)[SiH2]1", "free_energy_at_25_C_kJ_per_mol": {"ωB97M-V": -93.8, "PBE0-D3(BJ)": -69.3, "r²SCAN-D4": -87.3, "LC-ωPBE-D3(BJ)": -76.8, "CCSD(T)": -83.5, "ωB97M-V in C-PCM": -92.9}, "energy_without_thermal_terms_by_ωB97M-V_kJ_per_mol": -127.0}, "other_saddles_or_held_points": {"about": "These are the structures' own B3LYP-D4 energies, with no thermal terms, above the reactants' complex. None is on the paths above.", "list": [{"between": ["the reactants' complex", "intermediate 3"], "is_a_saddle": true, "energy_kJ_per_mol": 65.1, "changing_bonds_ang": ["O–H 1.58", "Si–F 1.92", "F–H 1.50", "O–H 1.25", "O–H 1.17"]}, {"between": ["the products' complex", "intermediate 3"], "is_a_saddle": true, "energy_kJ_per_mol": 84.7, "changing_bonds_ang": ["O–H 1.46", "Si–Si 3.35", "Si–H 2.73", "O–H 1.05"]}, {"between": ["intermediate 3", "intermediate 2"], "is_a_saddle": false, "energy_kJ_per_mol": 90.8, "changing_bonds_ang": ["Si–Si 4.62"]}]}, "starts_in_the_search": 9404, "series": ["A bond on an edge of a ten-atom cage cut from silicon and capped with H, as on a (100) face, in which what changes is the centre's groups", "SiH(OH)–Si on an edge of a ten-atom cage cut from silicon and capped with H, as on a (100) face with each etchant"], "structures_ang": {"the separate cluster": ["O -1.976 -3.058 0.695", "Si -0.884 -2.355 -0.363", "Si 1.015 -1.841 0.912", "Si 2.613 -0.806 -0.463", "Si 1.733 1.164 -1.385", "Si 1.101 2.618 0.346", "Si -0.516 1.591 1.704", "Si 0.389 -0.368 2.629", "Si -2.395 1.059 0.401", "Si -1.772 -0.402 -1.326", "Si -0.151 0.630 -2.676", "H -2.850 -3.300 0.350", "H -0.534 -3.320 -1.445", "H 1.585 -3.091 1.494", "H 3.022 -1.736 -1.552", "H 3.824 -0.490 0.345", "H 2.763 1.818 -2.243", "H 0.550 3.876 -0.231", "H 2.293 2.974 1.164", "H -0.912 2.523 2.800", "H 1.577 -0.027 3.460", "H -0.615 -1.022 3.514", "H -2.979 2.306 -0.166", "H -3.434 0.418 1.254", "H -2.968 -0.747 -2.151", "H -0.719 1.867 -3.280", "H 0.240 -0.282 -3.787"], "the reactants' complex": ["O 1.681 1.930 -0.893", "Si 0.812 1.578 0.487", "Si 0.925 -0.708 1.033", "Si -0.185 -1.996 -0.584", "Si -2.431 -1.326 -0.731", "Si -3.462 -1.658 1.352", "Si -2.364 -0.389 2.993", "Si -0.117 -1.055 3.109", "Si -2.474 1.882 2.409", "Si -1.442 2.235 0.328", "Si -2.559 0.951 -1.288", "F 2.773 -1.178 -3.653", "O 1.026 0.889 -3.246", "O 4.334 1.211 -0.870", "O 4.078 -1.315 -1.641", "H 3.607 -1.805 -0.947", "H 1.476 2.365 1.561", "H 2.354 -1.136 1.112", "H 0.476 -1.855 -1.908", "H -0.127 -3.435 -0.200", "H -3.131 -2.135 -1.771", "H -4.894 -1.255 1.277", "H -3.412 -3.102 1.715", "H -3.022 -0.598 4.316", "H 0.586 -0.275 4.166", "H -0.038 -2.496 3.479", "H -1.802 2.706 3.453", "H -3.899 2.312 2.337", "H -1.524 3.682 -0.031", "H -1.953 1.176 -2.631", "H -3.987 1.368 -1.365", "H 3.402 1.541 -0.849", "H 0.117 0.557 -3.297", "H 1.393 1.527 -1.764", "H 4.669 1.335 0.031", "H 4.193 -0.383 -1.289", "H 1.597 0.110 -3.420", "H 3.323 -1.254 -2.782"], "saddle 1": ["O -2.501 -0.003 -1.431", "Si -1.001 0.804 -1.544", "Si -1.404 1.885 0.615", "Si 0.143 3.606 1.025", "Si 2.295 2.691 1.181", "Si 2.362 1.255 3.035", "Si 0.725 -0.410 2.796", "Si -1.391 0.570 2.560", "Si 1.190 -1.595 0.828", "Si 1.076 -0.228 -1.080", "Si 2.704 1.442 -0.762", "F -0.884 0.043 -3.292", "O -2.696 -2.344 -0.063", "O -0.917 -2.431 -3.758", "O -1.198 -3.705 -1.720", "H -2.778 -0.403 -2.272", "H -0.930 2.117 -2.249", "H -2.742 2.569 0.606", "H 0.130 4.598 -0.090", "H -0.154 4.368 2.274", "H 3.335 3.753 1.330", "H 3.708 0.627 3.156", "H 2.122 2.033 4.285", "H 0.778 -1.335 3.967", "H -2.399 -0.528 2.470", "H -1.718 1.346 3.792", "H 2.571 -2.156 0.906", "H 0.265 -2.757 0.709", "H 1.569 -1.070 -2.214", "H 2.738 2.357 -1.940", "H 4.051 0.806 -0.670", "H -1.030 -3.025 -2.763", "H -2.636 -1.427 -0.432", "H -2.338 -2.286 0.836", "H -0.074 -2.675 -4.175", "H -0.880 -1.433 -3.574", "H -0.337 -3.867 -1.299", "H -1.752 -3.192 -1.043"], "intermediate 1": ["O -2.351 0.281 -1.509", "Si -0.818 1.047 -1.551", "Si -1.254 1.915 0.716", "Si 0.336 3.495 1.426", "Si 2.431 2.459 1.595", "Si 2.337 0.775 3.225", "Si 0.634 -0.747 2.685", "Si -1.400 0.405 2.508", "Si 1.123 -1.693 0.595", "Si 1.220 -0.073 -1.103", "Si 2.891 1.461 -0.476", "F -0.693 0.454 -3.297", "O -2.792 -2.092 -0.353", "O -0.614 -2.121 -3.845", "O -1.685 -3.526 -2.065", "H -2.632 -0.030 -2.385", "H -0.710 2.436 -2.089", "H -2.557 2.667 0.736", "H 0.450 4.614 0.443", "H -0.011 4.122 2.736", "H 3.507 3.435 1.940", "H 3.649 0.069 3.311", "H 2.073 1.377 4.564", "H 0.576 -1.818 3.724", "H -2.481 -0.600 2.280", "H -1.707 1.060 3.814", "H 2.444 -2.386 0.666", "H 0.110 -2.735 0.270", "H 1.765 -0.779 -2.305", "H 3.026 2.520 -1.518", "H 4.202 0.751 -0.410", "H -1.236 -2.916 -2.800", "H -2.617 -1.158 -0.649", "H -2.385 -2.180 0.523", "H 0.325 -2.352 -3.928", "H -0.632 -1.148 -3.654", "H -2.150 -2.926 -1.321", "H -2.373 -4.062 -2.499"], "saddle 2": ["O 1.808 1.997 0.748", "Si 0.250 2.558 0.976", "Si -1.444 0.947 1.159", "Si -3.151 1.318 -0.418", "Si -2.915 0.121 -2.420", "Si -2.539 -2.136 -1.901", "Si -0.455 -2.326 -0.838", "Si -0.676 -1.273 1.245", "Si 1.196 -1.312 -2.165", "Si 0.826 1.010 -2.238", "Si -1.087 0.989 -3.605", "F 0.402 3.218 2.468", "O 3.342 -1.852 1.234", "O 1.504 0.264 4.427", "O 3.063 0.428 2.390", "H 1.845 1.612 -0.168", "H -0.037 3.701 0.080", "H -2.050 1.228 2.500", "H -4.435 0.947 0.245", "H -3.217 2.781 -0.698", "H -4.201 0.249 -3.172", "H -2.545 -2.944 -3.155", "H -3.627 -2.672 -1.032", "H -0.172 -3.769 -0.568", "H -1.687 -2.023 2.047", "H 0.596 -1.314 2.015", "H 1.249 -2.100 -3.440", "H 2.504 -1.627 -1.498", "H 1.843 1.366 -3.313", "H -1.000 0.224 -4.892", "H -1.486 2.373 -4.015", "H 1.704 0.956 5.079", "H 2.696 -2.486 1.588", "H 3.118 -1.778 0.288", "H 0.582 0.422 4.168", "H 2.447 0.342 3.205", "H 2.595 1.048 1.738", "H 3.152 -0.489 1.937"], "intermediate 2": ["O 2.590 0.265 -0.498", "Si 2.317 1.019 -1.935", "Si 0.067 1.094 -2.578", "Si -0.739 -0.998 -3.310", "Si -2.272 -2.093 -1.905", "Si -3.725 -0.515 -0.956", "Si -2.488 0.891 0.457", "Si -1.168 2.242 -0.934", "Si -1.188 -0.393 1.932", "Si 0.395 -1.661 0.740", "Si -1.080 -3.215 -0.222", "F 3.147 0.205 -3.086", "O 1.300 2.750 2.475", "O 2.895 -0.966 3.294", "O 3.211 1.150 1.859", "H 1.885 -0.427 -0.187", "H 2.980 2.342 -1.858", "H 0.092 1.980 -3.783", "H 0.435 -1.881 -3.565", "H -1.382 -0.749 -4.634", "H -3.057 -3.026 -2.770", "H -4.414 0.279 -2.014", "H -4.782 -1.220 -0.176", "H -3.423 1.806 1.182", "H -2.056 3.203 -1.650", "H -0.211 3.063 -0.136", "H -0.529 0.588 2.856", "H -2.159 -1.123 2.809", "H 0.922 -2.489 1.910", "H -0.355 -4.333 -0.902", "H -2.078 -3.883 0.674", "H 2.529 -0.767 4.171", "H 0.547 2.190 2.734", "H 2.458 1.805 2.100", "H 0.990 3.226 1.687", "H 2.223 -1.530 2.863", "H 3.089 0.320 2.450", "H 3.037 0.851 0.905"], "saddle 3": ["O -0.481 2.108 -1.237", "Si -0.739 2.982 0.104", "Si -0.699 1.762 2.108", "Si -2.639 0.472 2.460", "Si -2.465 -1.818 1.972", "Si -0.478 -2.638 2.909", "Si 1.348 -1.644 1.822", "Si 1.360 0.643 2.348", "Si 1.185 -2.004 -0.491", "Si -0.742 -0.963 -1.348", "Si -2.484 -2.183 -0.346", "F -2.226 3.673 0.007", "O 0.842 0.227 -4.522", "O 1.433 2.128 -2.850", "O 3.453 1.303 -1.451", "H -0.669 0.879 -1.216", "H 0.195 4.138 0.140", "H -0.720 2.821 3.164", "H -3.756 1.077 1.680", "H -2.993 0.614 3.902", "H -3.630 -2.489 2.624", "H -0.435 -2.348 4.371", "H -0.418 -4.119 2.748", "H 2.616 -2.221 2.362", "H 2.377 1.357 1.525", "H 1.778 0.788 3.773", "H 2.424 -1.429 -1.106", "H 1.282 -3.479 -0.719", "H -0.760 -1.456 -2.786", "H -3.819 -1.743 -0.852", "H -2.425 -3.659 -0.573", "H 0.324 0.537 -5.282", "H 3.324 0.366 -1.227", "H 0.259 -0.404 -4.061", "H 1.201 1.402 -3.526", "H 0.634 2.180 -2.174", "H 4.298 1.334 -1.928", "H 2.244 1.804 -2.326"], "the products' complex": ["O -0.313 2.475 -1.962", "Si -1.339 2.308 -0.701", "Si -0.376 1.822 1.393", "Si -2.082 0.866 2.700", "Si -2.213 -1.463 2.447", "Si -0.177 -2.342 3.215", "Si 1.544 -1.705 1.754", "Si 1.656 0.629 1.464", "Si 1.159 -2.706 -0.330", "Si -0.771 -1.675 -1.156", "Si -2.618 -2.110 0.224", "F -2.071 3.754 -0.457", "O 0.447 0.694 -3.980", "O 2.234 3.025 -1.691", "O 2.869 0.547 -2.680", "H -0.470 -0.220 -1.107", "H -2.437 1.418 -1.134", "H -0.081 3.166 1.973", "H -3.376 1.506 2.332", "H -1.819 1.160 4.136", "H -3.331 -1.968 3.297", "H 0.091 -1.828 4.587", "H -0.238 -3.829 3.283", "H 2.860 -2.146 2.301", "H 2.450 0.916 0.242", "H 2.402 1.191 2.626", "H 2.306 -2.446 -1.244", "H 0.979 -4.177 -0.199", "H -1.067 -2.021 -2.573", "H -3.825 -1.409 -0.296", "H -2.889 -3.574 0.195", "H -0.123 -0.086 -4.058", "H 2.009 0.456 -3.158", "H 0.017 1.264 -3.306", "H 0.645 2.757 -1.826", "H 2.580 2.158 -2.027", "H 2.825 -0.097 -1.956", "H 2.541 3.689 -2.327"], "intermediate 3": ["O -1.234 -1.484 -0.832", "Si -1.382 0.137 0.928", "Si -1.309 1.689 -0.834", "Si -0.084 0.934 -2.684", "Si 2.043 0.222 -1.998", "Si 3.155 2.091 -1.109", "Si 1.970 2.917 0.743", "Si -0.176 3.558 0.031", "Si 1.883 1.222 2.370", "Si 0.754 -0.650 1.507", "Si 1.985 -1.427 -0.329", "F -1.619 1.211 2.222", "O -1.192 -3.878 0.464", "O -3.558 -1.117 -2.272", "O -1.936 -3.242 3.041", "H -2.068 -1.418 -1.353", "H -2.586 -0.692 1.145", "H -2.683 2.095 -1.254", "H -0.799 -0.125 -3.445", "H 0.111 2.082 -3.618", "H 2.809 -0.282 -3.176", "H 3.271 3.153 -2.149", "H 4.536 1.713 -0.695", "H 2.687 4.104 1.297", "H -0.931 4.161 1.164", "H -0.030 4.609 -1.016", "H 1.210 1.727 3.599", "H 3.280 0.860 2.744", "H 0.677 -1.700 2.566", "H 1.471 -2.720 -0.851", "H 3.391 -1.664 0.114", "H -2.050 -4.002 3.633", "H -1.425 -3.687 1.404", "H -0.268 -4.171 0.489", "H -4.110 -0.474 -1.800", "H -3.312 -0.663 -3.094", "H -1.249 -2.377 -0.408", "H -1.233 -2.714 3.455"]}, "run_times": ["search by a learned potential (OrbMol-v2) plus a model of solvation (38 atoms): 1,093 s on 32 vCPUs (AMD EPYC).", "convergence of saddles, with the descents to their ends, by B3LYP-D4 in C-PCM water, in PySCF, 7 runs (38 atoms): 1,936 to 4,694 s each on 16 vCPUs (AMD EPYC, Intel Xeon).", "relaxation of the lowest candidates by B3LYP-D4 in C-PCM water, in PySCF, 8 runs (27 to 38 atoms): 231 to 1,601 s each on 16 vCPUs (AMD EPYC, Intel Xeon).", "vibrations by B3LYP-D4 in C-PCM water, in PySCF, 18 runs (27 to 38 atoms): 805 to 1,720 s each on 32 vCPUs (AMD EPYC, Intel Xeon).", "def2-TZVPD single points in PySCF, in four functionals in SMD water, and in ωB97M-V also in C-PCM and a vacuum, 12 runs (38 atoms): 769 to 1,146 s each on 16 vCPUs (AMD EPYC, Intel Xeon).", "search by a learned potential (OrbMol-v2) plus a model of solvation, 3 runs (11 to 29 atoms): 56 to 291 s each on 16 vCPUs (AMD EPYC).", "relaxation of the lowest candidates by B3LYP-D4 in C-PCM water, in PySCF, 2 runs (2 to 11 atoms): 12 to 117 s each on 4 vCPUs (AMD EPYC).", "vibrations by B3LYP-D4 in C-PCM water, in PySCF, 2 runs (2 to 11 atoms): 7 to 113 s each on 4 vCPUs (AMD EPYC).", "search by a learned potential (OrbMol-v2) plus a model of solvation (2 atoms): 11 s on 4 vCPUs (AMD EPYC).", "def2-TZVPD single points in PySCF, in four functionals in SMD water, and in ωB97M-V also in C-PCM and a vacuum, 2 runs (27 to 29 atoms): 688 to 860 s each on 8 vCPUs (AMD EPYC).", "def2-TZVPD single points in PySCF, in four functionals in SMD water, and in ωB97M-V also in C-PCM and a vacuum, 2 runs (2 to 11 atoms): 11 to 71 s each on 4 vCPUs (AMD EPYC)."]}